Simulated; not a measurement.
{"formula": "InSb2Se4Br", "space_group": "C2/m", "property": "the gap in a hybrid that is tuned to an exact condition in this crystal", "method": {"name": "an optimally tuned hybrid, starting from the crystal as relaxed in r²SCAN+rVV10", "program": "Our DFT code; Quantum ESPRESSO 7.5 and the patched development version 8.0dev_s227 for the tuning; Wannier90 4.0.3", "run_in": "an optimally tuned hybrid with spin–orbit coupling", "in_general": "It is a PBE-based variant of Wing et al.'s hybrid (arXiv:2012.03278). Exact exchange has a share 1/ε∞ at long range. At short range it is tuned until removing an electron from a valence Wannier function costs its level's depth. Elements beyond Ni bring spin–orbit coupling. On 16 simple solids' measured cells, ours missed measured gaps by 0.13 eV on average, 0.4 at worst, allowing for omitted zero-point motion. Quantum ESPRESSO gives the energies, Wannier90 the function, pydefect the images' term and our DFT code the bands. Our own scripts find the share and the function's level and spread, and take spin–orbit coupling and off-mesh edges from a simpler hybrid.", "caveats": ["With r²SCAN's permittivity in place of a hybrid's, this version's gaps lay 0.1 eV under the published method's on average in 16 solids, and 0.3 eV under at most."]}, "notes": ["The crystal as relaxed in r²SCAN+rVV10 was calculated, with no atom moved, in a hybrid based on PBE whose share of exact exchange changes smoothly with the distance between electrons, from one value to another, and is half-way at 1.3 Å. That distance, set by a range parameter of 0.2 per bohr, is held fixed. Quantum ESPRESSO and Wannier90 tuned the share, and our DFT code gave the bands."], "caution": "Some of these results are doubtful; see the notes after them.", "structure": {"cell": {"a": 20.929, "b": 4.005, "c": 12.056, "beta": 118.65}, "sites": [["In", "4i", 0.1636, 0, 0.4394], ["Sb", "4i", 0.2038, 0, 0.0933], ["Sb", "4i", 0.4523, 0, 0.2222], ["Se", "4i", 0.0381, 0, 0.2162], ["Se", "4i", 0.1798, 0, 0.8594], ["Se", "4i", 0.2877, 0, 0.6556], ["Se", "4i", 0.4015, 0, 0.9768], ["Br", "4i", 0.395, 0, 0.4669]], "relaxed_in": "r²SCAN+rVV10", "starting_structure": "a measured one from the Crystallography Open Database"}, "values": {"band_gap_by_the_optimally_tuned_hybrid_in_eV": 1.52, "excess_of_the_least_direct_gap_over_the_band_gap_by_the_optimally_tuned_hybrid_in_eV": 0.07, "tuned_share_of_exact_exchange_at_short_range_in_%": 21.2, "spread_of_the_Wannier_function_that_it's_tuned_on_in_Å²": 4.97}, "notes_on_the_results": {"notes": ["At long range the share is 9.0%, the inverse of the electronic permittivity, which by perturbation theory in r²SCAN is 11.1, the mean of the principal values 7.9, 11.6 and 13.8. One share is a rough description of screening that differs so much by direction.", "The share at short range was tuned on a Wannier function of the topmost isolated valence bands (15 per formula unit). Of the functions nearest to Se, which make up 95% of the levels near the valence top, it had the highest mean level in a first trial. Its centre is at Se, and its spread is 4.97 Å².", "In exact theory, taking an electron out of the highest filled level costs just that level's depth. A solid's bands are too spread out to show whether a hybrid obeys this, so it is asked of the function. In a cell of 48 atoms, with 0.17 eV added for the hole's periodic images, taking the electron out cost 0.02 eV more than the depth at a share of 20%, and 0.04 eV less than the depth at a share of 24%. A straight line through those gives the tuned share, 21.2%. An error of a tenth in the images' term would move that by 1.1 points.", "Band gap in the tuned hybrid, with spin–orbit coupling: 1.52 eV, indirect, from a point near k = (0.46, 0, 0.08) to a point near k = (0.58, 0, −0.5). At their nearest, the two edges' k-points lie 0.27 Å⁻¹ apart. The least direct gap is 1.60 eV, at a point near k = (0.52, 0, 0.04). Without the coupling the band gap is 1.60 eV. The change that the coupling makes was found on a coarser k-mesh. Here k is in the reciprocal axes of the conventional cell."]}, "run_times": {"this_calculation": ["Our DFT code, r²SCAN DFPT permittivity and Born charges with their ground state (16 atoms, 60 k-points, further k-points of its own for the field's response): 3.1 min on 16 vCPUs (AMD EPYC).", "pydefect, image-charge correction: 1 s on 4 vCPUs (AMD EPYC).", "Our DFT code, PBE-based global hybrid single point with band energies (16 atoms, 48 k-points, bands at 6 k-points): 69 min on 32 vCPUs (AMD EPYC).", "Our DFT code, PBE-based global hybrid single point with band energies (16 atoms, 15 k-points, bands at 7 k-points): 2.9 min on 16 vCPUs (AMD EPYC).", "Our DFT code, range-separated hybrid single point (16 atoms, 48 k-points): 49 min on 32 vCPUs (AMD EPYC).", "Our DFT code, range-separated hybrid single point (16 atoms, 15 k-points): 39 s on 16 vCPUs (AMD EPYC).", "Our DFT code, r²SCAN+SOC single point with band energies (16 atoms, 24 k-points, with a search for the band edges over many further k-points): 20 s on 16 vCPUs (AMD EPYC).", "Our DFT code, PBE-based global hybrid+SOC single point with band energies (16 atoms, 15 k-points, bands at 4 k-points): 6.1 min on 32 vCPUs (AMD EPYC)."]}}